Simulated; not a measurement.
{"formula": "MoNiP", "space_group": "P-62m", "property": "electric field gradients and quadrupole couplings", "method": {"name": "r²SCAN", "program": "our DFT code", "known_error": "In our tests on 74 crystals, 83 quadrupole couplings of various elements lay typically 10% from the measured ones, and within 25% four times in five, though small ones can be far off."}, "notes": ["The gradients are for atoms at rest. Vzz is the tensor's principal value of largest size. A coupling is the size of eQVzz/h, for the isotope's tabulated quadrupole moment Q (Stone, IAEA, INDC(NDS)-0833, 2021). A site's number counts its element's sites in the structure's order.", "The gradient at Ni is less sure than the known error says. In our repeats of gradients over 0.3 × 10²¹ V/m² that passed our other checks, our DFT code's and VASP's sizes differed by over a quarter at 17 of 48 sites of Ni and 12 of 44 of Ir, against 4% of all others."], "caution": "Some of these results are doubtful; see the notes after them.", "values": {"sites": {"Mo": {"Vzz_1e21_V_per_m2": -6.62, "asymmetry": 0.71, "Vzz_axis": "at right angles to c (towards a neighbouring P)", "isotope": "95Mo", "quadrupole_coupling_size_MHz": 3.52, "highest_NQR_line_MHz": 0.977}, "Ni": {"Vzz_1e21_V_per_m2": 0.63, "asymmetry": 0.72, "isotope": "61Ni", "quadrupole_coupling_size_MHz": 2.48, "highest_NQR_line_MHz": 1.34}, "P1": {"Vzz_1e21_V_per_m2": 4.55, "asymmetry": 0.0}, "P2": {"Vzz_1e21_V_per_m2": -1.09, "asymmetry": 0.0}}}, "structure": {"cell": {"a": 5.809, "c": 3.735}, "sites": [["Mo", "3f", 0.4141, 0, 0], ["Ni", "3g", 0.7492, 0, 0.5], ["P", "1a", 0, 0, 0], ["P", "2d", "1/3", "2/3", 0.5]], "relaxed_in": "r²SCAN", "starting_structure": "a measured one from the Crystallography Open Database"}, "ground_state": {"method": "r²SCAN", "program": "our DFT code", "energy_above_hull_meV_per_atom": 0, "magnetic_order": "none"}, "notes_on_the_results": {"notes": ["By Löwdin's projections, Mo's d orbitals hold 5.57 electrons, and dxy + dx²−y² − (dxz + dyz)/2 − dz² is −0.14, with z along the axis of Vzz. These counts move charge from anions to cations, so they compare only between sites with like neighbours, and to about 0.03 electron. A positive imbalance makes Vzz more positive, but uneven p orbitals, which aren't counted, often outweigh it.", "At Ni, P1 and P2, a coarser mesh of k-points may change the gradient by up to a quarter, or by 0.04 × 10²¹ V/m² where it is small.", "The remaining notes are on the crystal's structure and ground state.", "Learned potentials relaxed some other structures of this formula and put them higher, and DFT didn't calculate them, so one may still be lower."]}, "run_times": {"this_property": ["Our DFT code, r²SCAN single point with electric field gradients (9 atoms, 4,312 k-points): 21 s on 16 vCPUs (Intel Xeon).", "Our DFT code, r²SCAN single point with electric field gradients (9 atoms, 2,057 k-points): 19 s on 4 vCPUs (AMD EPYC).", "Our DFT code, r²SCAN single point (9 atoms, 1,053 k-points): 15 s on 4 vCPUs (AMD EPYC).", "Together these used 7.9 vCPU-minutes."]}}